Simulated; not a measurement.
{"series": "on bare Pt(111): SiMe₃L dissociates at its bond to L", "what_changes": "the ligand L", "about": "These values are gathered from the members' own records, and the series may have further members that aren't given here. A pair of members is compared in the methods that have both. The methods disagree on it if two put it in opposite orders, each by more than any stated margin, and it's otherwise too close to tell if one is within that margin. Signs are counted likewise. A percentage is null where the mean size is within the margin. Agreement between methods doesn't show that they're right.", "quantities": [{"quantity": "the largest rise on the whole way from the reactants to the products, any desorption included, in eV", "methods_and_checks": ["Plane-wave PAW DFT on slabs in the DFT code, with no zero-point terms. A learned potential proposed the structures, r²SCAN+rVV10 converged them, and any other method is a single point on those. This sort of step missed our check against measurements. Against 10 barriers from the gas to the dissociation of H₂, CH₄ and NH₃ on elemental metals, derived from experiments, r²SCAN+rVV10 was off by 0.34 eV on average (55% of their mean size), and too low in 9. Of 24 differences over 0.3 eV between those cases, r²SCAN+rVV10 had the right sign in 24, and was off by 0.26 eV (35%) on average. Most of the references are for a rigid face, where ours relaxes. That of H₂ on Ru is on the way in from the gas, where ours is a later saddle. No precursor was checked. RPBE has no dispersion term, so can put a state that dispersion binds, as it does a large adsorbed molecule, far too high. The methods' agreement is therefore also counted without it."], "members": [{"member": "H", "note": "No saddle was found. Its own record lists a doubt.", "r²SCAN+rVV10": 0.0}, {"member": "NMe₂", "note": "Its own record lists a doubt.", "r²SCAN+rVV10": 0.98, "rev-vdW-DF2": 0.97, "RPBE": 1.73}]}, {"quantity": "the reaction energy, in eV", "methods_and_checks": ["Plane-wave PAW DFT on slabs in the DFT code, with no zero-point terms. A learned potential proposed the structures, r²SCAN+rVV10 converged them, and any other method is a single point on those. This sort of step missed our check against measurements. Against 10 barriers from the gas to the dissociation of H₂, CH₄ and NH₃ on elemental metals, derived from experiments, r²SCAN+rVV10 was off by 0.34 eV on average (55% of their mean size), and too low in 9. Of 24 differences over 0.3 eV between those cases, r²SCAN+rVV10 had the right sign in 24, and was off by 0.26 eV (35%) on average. Most of the references are for a rigid face, where ours relaxes. That of H₂ on Ru is on the way in from the gas, where ours is a later saddle. No precursor was checked. RPBE has no dispersion term, so can put a state that dispersion binds, as it does a large adsorbed molecule, far too high. The methods' agreement is therefore also counted without it."], "members": [{"member": "H", "note": "Its own record lists a doubt.", "r²SCAN+rVV10": -2.39, "rev-vdW-DF2": -2.01, "RPBE": -0.81}, {"member": "NMe₂", "note": "Its own record lists a doubt.", "r²SCAN+rVV10": -1.86, "rev-vdW-DF2": -1.43, "RPBE": 0.48}], "agreement": {"margin": 0.03, "all methods but RPBE": {"on_each_member's_sign": {"agree": 2, "disagree": 0}, "on_each_pair's_order": {"agree": 1, "disagree": 0}}, "all methods": {"on_each_member's_sign": {"agree": 1, "disagree": 1}, "on_each_pair's_order": {"agree": 1, "disagree": 0}}, "rev-vdW-DF2 against r²SCAN+rVV10": {"on_each_member's_sign": {"agree": 2, "disagree": 0}, "on_each_pair's_order": {"agree": 1, "disagree": 0}, "mean_difference": 0.405, "mean_absolute_difference_as_percent_of_the_mean_size": 19.1, "mean_absolute_difference_in_changes_between_members_as_percent_of_their_mean_size": 9.4}, "RPBE against r²SCAN+rVV10": {"on_each_member's_sign": {"agree": 1, "disagree": 1}, "on_each_pair's_order": {"agree": 1, "disagree": 0}, "mean_difference": 1.96, "mean_absolute_difference_as_percent_of_the_mean_size": 92.2, "mean_absolute_difference_in_changes_between_members_as_percent_of_their_mean_size": 143.4}}}]}